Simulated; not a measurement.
{"formula": "SrCaO2", "space_group": "I4_1/amd", "property": "Seebeck coefficient against doping and temperature", "of": {"carriers": "holes"}, "method": {"name": "Boltzmann equation at a constant relaxation time, on r²SCAN's bands with spin–orbit coupling", "program": "The DFT code and BoltzTraP2 26.3.1", "known_error": "In our only tests with gaps over 1 eV in r²SCAN, on three oxides and TiCoSb, whose gaps reach 2.2 eV, it fell short of all 14 measured coefficients, typically by a third."}, "notes": ["BoltzTraP2 interpolated the bands from 181 k-points that symmetry leaves distinct, and misses further points near the edges by about 1 meV.", "Each mass is that of one parabolic band with as many holes and the same conductivity or Seebeck coefficient.", "The values without an axis are for grains of all orientations side by side.", "While one sign of carrier conducts, the coefficient depends on how the relaxation time changes with energy, and not on its length. The second set of values has scattering in proportion to the density of states, which in doped crystals missed measurements by more, nearly always falling short, and sometimes had the wrong sign.", "Doping only moves the Fermi level in the static crystal's bands, which is crude at 10²¹ per cm³. Phonon drag and polarons are left out, and whether the crystal can be so doped or so heated isn't calculated.", "The remaining notes are on the crystal's structure and ground state.", "The gap in r²SCAN is typically 20 to 30% too narrow, by our tests."], "caution": "Some of these results are doubtful; see the notes after them.", "values": {"net_doping_per_cm3": [1e+18, 1e+19, 1e+20, 1e+21], "seebeck_coefficient_microvolt_per_K": {"300 K": [721, 523, 330, 168], "600 K": [843, 645, 448, 258], "900 K": [895, 697, 499, 303]}, "seebeck_coefficient_with_scattering_by_density_of_states_microvolt_per_K": {"300 K": [622, 425, 235, 90], "600 K": [753, 555, 359, 182], "900 K": [829, 630, 433, 245]}, "seebeck_coefficient_by_axis_microvolt_per_K": {"a": {"300 K": [718, 521, 328, 168], "600 K": [841, 643, 445, 256], "900 K": [891, 692, 494, 299]}, "c": {"300 K": [743, 545, 349, 172], "600 K": [863, 665, 468, 277], "900 K": [927, 729, 531, 336]}}, "conductivity_over_relaxation_time_1e18_per_ohm_m_s": {"300 K": [0.016, 0.16, 1.6, 16], "600 K": [0.015, 0.15, 1.5, 15], "900 K": [0.014, 0.14, 1.4, 14]}, "conductivity_over_relaxation_time_by_axis_1e18_per_ohm_m_s": {"a": {"300 K": [0.022, 0.22, 2.2, 21], "600 K": [0.02, 0.2, 2.0, 20], "900 K": [0.018, 0.18, 1.8, 18]}, "c": {"300 K": [0.0048, 0.048, 0.49, 5.1], "600 K": [0.0051, 0.051, 0.51, 5.2], "900 K": [0.0054, 0.054, 0.54, 5.5]}}, "fermi_level_below_the_valence_band_top_eV": {"300 K": [-0.14, -0.08, -0.02, 0.06], "600 K": [-0.36, -0.24, -0.12, 0.01], "900 K": [-0.6, -0.42, -0.24, -0.05]}, "conductivity_mass_in_electron_masses": {"300 K": [1.7, 1.7, 1.7, 1.8], "600 K": [1.9, 1.9, 1.9, 1.9], "900 K": [2.0, 2.0, 2.0, 2.0]}, "seebeck_mass_in_electron_masses": {"300 K": [5.8, 5.8, 6.0, 7.2], "600 K": [7.5, 7.5, 7.6, 7.8], "900 K": [7.5, 7.5, 7.5, 7.5]}, "highest_power_factor_over_relaxation_time_1e10_W_per_m_K2_s": {"300 K": 44, "600 K": 99, "900 K": 130}, "doping_at_that_power_factor_per_cm3": {"300 K": 1e+21, "600 K": 1e+21, "900 K": 1e+21}, "seebeck_coefficient_at_that_power_factor_microvolt_per_K": {"300 K": 168, "600 K": 258, "900 K": 303}, "gap_of_these_bands_eV": 3.94}, "structure": {"origin_choice": 2, "cell": {"a": 5, "c": 9.926}, "sites": [["Sr", "4a", 0, 0.75, 0.125], ["Ca", "4b", 0, 0.25, 0.375], ["O", "8e", 0, 0.25, 0.1351]], "relaxed_in": "r²SCAN", "starting_structure": "a calculated one from the Alexandria database"}, "ground_state": {"method": "r²SCAN", "program": "dft", "energy_above_hull_meV_per_atom": 35, "magnetic_order": "none"}, "notes_on_the_results": {"notes": ["The bands have a gap of 3.94 eV, against a gap of 3.96 eV without spin–orbit coupling.", "Within 0.3 eV of their top, the valence bands have maxima at Γ (one valley, shared by 3 bands), at Γ (one valley, 0.07 eV lower), at Γ (one valley, 0.08 eV lower) and at the zone-boundary point k = (0, 0, 1) (one valley, shared by 2 bands, 0.25 eV lower). Here k is in the reciprocal axes of the conventional cell. Valleys with a barrier of under 15 meV between them count as one.", "The highest power factor is sought among the dopings of 10¹⁷ to 10²¹ per cm³ that give the coefficient the carriers' own sign, and leave the Fermi level within 0.5 eV of the gap. At 300, 600 and 900 K it is still rising at one of those limits.", "The remaining notes are on the crystal's structure and ground state.", "Another structure of this formula, one from Alexandria in space group R-3m, lies 6 meV per atom below the crystal."]}, "run_times": {"this_property": ["r²SCAN+SOC single point with band energies, 3 runs (8 atoms, 75 k-points): from 7 s (bands at 33 k-points) to 13 s (bands at 132 k-points) on 16 vCPUs (AMD EPYC), summing to 28 s.", "BoltzTraP2, band interpolation and Boltzmann transport (8 atoms, 16 bands, 181 irreducible k-points): 9 s on 4 vCPUs (AMD EPYC).", "BoltzTraP2, band interpolation and search for valleys (8 atoms, 16 bands, 181 irreducible k-points): 4 s on 4 vCPUs (AMD EPYC).", "Together these used 8.3 vCPU-minutes."]}}